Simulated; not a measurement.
{"property": "formation energy and charge levels of a defect in a 2D semiconductor or insulator", "host": "monolayer WTe₂ (2H)", "formula": "WTe2", "defect": "Cl on a site of Te", "symbol": "Cl_Te", "series": ["Atoms on a site of Te, in monolayer WTe₂, with what is put in changing", "Monolayers with Cl on the site of an anion, with the host changing"], "method": "Plane-wave PAW DFT in our DFT code, on a free-standing monolayer that repeats only in its plane, with no symmetry and no vibrations. r²SCAN+rVV10 made 75 rough relaxations in a cell of 36 sites at one k-point, from different sites, remade bonds, random moves and net spins, and from the lowest neutral shapes among 120 relaxations in the learned potential PET-MAD and in another. r²SCAN+rVV10 relaxed the lowest few at each charge in the main cell of 108 sites at Γ, and HSE06, which has no dispersion here, relaxed the lowest few of those, and each charge's shape at the next. r²SCAN+rVV10 also tried HSE06's lowest. rev-vdW-DF2 relaxed only r²SCAN+rVV10's lowest, or failing that HSE06's. Each of these three functionals has its own lattice, which is held. Forces were brought under 0.025 eV/Å. The charges from −2 to +2 were tried. The screened hybrid is a single point on HSE06's structure. It is r²SCAN with a share of exact exchange that follows the sheet's calculated screening, from 5% at short range to 100% at long range. Spin–orbit coupling is only in the values that name it, which are single points with any moment along the normal. Each listed charge's lowest state in the main cell was tested by our DFT code's search for lower electronic states. A charged cell is corrected to a lone defect by our own form of the dielectric-slab correction (after Komsa and others, Phys. Rev. X 4, 031044), with r²SCAN+rVV10's static polarisabilities and the far atoms' potentials.", "lab_check_and_known_error": "This kind missed its lab check for levels, sites and ionisation energies, and passed it for the type of doping. The levels were measured by tunnelling in Mo and W dichalcogenides on substrates, while these sheets are free, and are themselves uncertain by 0.1 to 0.35 eV. With spin–orbit shifts added, HSE06's one-electron levels missed 21 measured depths by 0.30 eV on average (14% of the gap, against a mark of 10%), mostly by being shallower, and ordered 87% of clearly different pairs rightly. Its charge transition levels missed 12 by 0.29 eV (15%), the screened hybrid's by 0.27 (14%), and both ordered only 55% rightly. HSE06 had the measured type of doping in 24 of 26 cases, and the site, shape or spin in 10 of 14, some of them measured on thicker crystals, and two hosts' ionisation energies missed by 3% on average. Before doubtful measurements were set aside those were 25 of 29, 10 of 15 and, for three hosts, 6%. No formation energy was checked against a measurement. In r²SCAN+rVV10, and mostly in Mo and W dichalcogenides, a cell about twice as large moved formation energies and levels by 0.02 eV on average (under 1% of the mean energy or gap), though a shallow carrier's can move by 0.2. In that functional VASP repeated 49 formation energies to 0.02 eV on average (0.7% of their mean size), and 99 levels to under 0.01 eV (0.3% of the gap). In 59 cases from across this kind, a search with three times the starts found an HSE06 state that was over 0.1 eV lower (4% of a typical gap) at 10 of 195 charges, by up to 0.85 eV, though at none in a Mo or W dichalcogenide.", "definitions": "A defect counts as named while its guests stay near their sites and no other atom leaves its own by most of a bond. Other defects of the same atoms, such as swaps, weren't searched in full. Charge transition levels are thermodynamic, between the lowest shapes and spins found at each charge, and include the weakly screened energy of charging a sheet in vacuum. Of the band gaps, only the screened hybrid's and G₀W₀'s have that energy too, so a level just beyond another method's edge (a negative depth) can be inside a free sheet's gap. The screened hybrid's depths can be a few tenths of an eV too large, as its gap is mostly wider than G₀W₀'s and lacks spin–orbit coupling. A substrate or a dielectric would narrow the gap, and make donors and acceptors shallower. A carrier spreads over the cell if its mean weight on the outer half of the atoms is over 60% of that on all. A charge that is only such a carrier isn't counted, and a method that doesn't hold a charge has no value for its levels. A defect that is positive at mid-gap acts as a donor, and one that is negative as an acceptor, while a neutral one may still be a deep trap. There two charges are given where a level lies within 0.1 eV, and a neutral defect's spread carrier counts as given up. The screening length is 2π times the in-plane polarisability. One-electron levels are Kohn–Sham eigenvalues above that method's valence band, aligned by the far atoms with no charge correction. They're among the ten bands on either side of the last filled one, less those that spread over the cell. Without spin or spin–orbit coupling each holds two electrons. HSE06's solid reservoirs have r²SCAN+rVV10's cells, which are scaled to its own minimum unless they hold layers, chains or molecules. In a limit that is rich in one of the host's elements, the monolayer sets the other's, and no further compound is considered. A method in which the monolayer is unstable against its elements has no such limits. Heights count from the bent sheet, and nearest atoms are in Å from the defect's middle, with z along the normal. Moments are Hirshfeld's. A small v is a vacancy.", "notes": ["This semiconducting 2H form of WTe₂ is metastable. In r²SCAN+rVV10 the 1T′ monolayer is 0.12 eV lower for each formula unit.", "In r²SCAN+rVV10 the level to the charge +2 lies well inside the valence band, and isn't listed.", "In HSE06 the level to the charge -2 lies well inside the conduction band, and isn't listed."], "host_values": {"lattice_constants_Å": {"HSE06": [3.52], "r²SCAN+rVV10": [3.538], "rev-vdW-DF2": [3.541]}, "bonds_in_HSE06_Å": {"W–Te": [2.71]}, "band_gap_eV": {"HSE06": 1.53, "screened hybrid": 1.9, "r²SCAN+rVV10": 1.18, "rev-vdW-DF2": 1.1, "r²SCAN+rVV10 with spin–orbit coupling": 0.86, "G₀W₀ from r²SCAN, on HSE06's structure": 1.71}, "valence_band_from_the_vacuum_eV": {"HSE06": -5.0, "screened hybrid": -5.2, "r²SCAN+rVV10": -4.88, "rev-vdW-DF2": -4.9, "r²SCAN+rVV10 with spin–orbit coupling": -4.59}, "static_screening_length_in_r²SCAN+rVV10_Å": 61.4, "carriers_trapped_by_the_perfect_sheet": {"about": "In the same cells and methods, the sheet with no defect was searched for a pair of holes or of electrons that traps itself, from joined atoms and broken bonds, and in HSE06 for a single carrier, from a few distortions. A positive depth means that they are lower trapped than in the band, and a negative one that the state is metastable. No barrier to trapping was calculated, and none of this was checked against a measurement.", "states": [{"carriers": "an electron", "structure_in_HSE06": "No bond is made or broken. The largest moment is 0.49 μB, on W.", "transition": "(0/-1)", "below_the_conduction_band_eV": {"HSE06": -0.28, "screened hybrid": -0.08}}]}, "formation_energy_eV_per_formula_unit": {"HSE06": -0.39, "r²SCAN+rVV10": 0.01, "rev-vdW-DF2": 0.06}}, "formation_energy_when_neutral_eV": {"caution": "Some of these results are doubtful; see the notes after them.", "from Cl₂ gas and solid Te (P3_121)": {"HSE06": 0.7, "r²SCAN+rVV10": 0.26, "rev-vdW-DF2": 0.26}, "on the two limits": "They are lower bounds, since a guest's own compounds with the host's elements may form first, which can raise them by several eV.", "W-rich, with Cl from Cl₂ gas": {"HSE06": 0.5}, "Te-rich, with Cl from Cl₂ gas": {"HSE06": 0.7}, "notes_on_the_results": {"caution": ["The defect overlaps its images, so this value depends on the cell's size. In r²SCAN+rVV10 it moves by +0.20 eV from Γ to the zone's boundary. In r²SCAN+rVV10 and rev-vdW-DF2 a carrier spreads over the cell, unlike in HSE06."]}}, "charge_with_the_Fermi_level_at_mid_gap": {"HSE06": "+1", "screened hybrid": "+1", "r²SCAN+rVV10": "+1", "rev-vdW-DF2": "+1"}, "charges_stable_within_the_gap": {"HSE06": [1, 0, -1], "screened hybrid": [1, 0, -1]}, "charge_transition_levels": [{"transition": "(+1/0)", "caution": "Some of these results are doubtful; see the notes after them.", "from_the_vacuum_eV": {"HSE06": -4.0, "screened hybrid": -3.99, "r²SCAN+rVV10": -4.05, "rev-vdW-DF2": -4.12, "r²SCAN+rVV10 with spin–orbit coupling": -4.06}, "above_the_valence_band_eV": {"HSE06": 1.0, "screened hybrid": 1.22, "r²SCAN+rVV10": 0.82, "rev-vdW-DF2": 0.77, "r²SCAN+rVV10 with spin–orbit coupling": 0.53}, "below_the_conduction_band_eV": {"HSE06": 0.53, "screened hybrid": 0.69, "r²SCAN+rVV10": 0.35, "rev-vdW-DF2": 0.32, "r²SCAN+rVV10 with spin–orbit coupling": 0.33}, "notes_on_the_results": {"caution": ["The defect overlaps its images, so this value depends on the cell's size. In r²SCAN+rVV10 it moves by +0.20 eV from Γ to the zone's boundary. In r²SCAN+rVV10, rev-vdW-DF2 and r²SCAN+rVV10 with spin–orbit coupling a carrier spreads over the cell, unlike in HSE06."]}}, {"transition": "(0/-1)", "caution": "Some of these results are doubtful; see the notes after them.", "from_the_vacuum_eV": {"HSE06": -3.67, "screened hybrid": -3.75, "r²SCAN+rVV10": -3.82, "rev-vdW-DF2": -3.94, "r²SCAN+rVV10 with spin–orbit coupling": -3.82}, "above_the_valence_band_eV": {"HSE06": 1.32, "screened hybrid": 1.45, "r²SCAN+rVV10": 1.06, "rev-vdW-DF2": 0.95, "r²SCAN+rVV10 with spin–orbit coupling": 0.77}, "below_the_conduction_band_eV": {"HSE06": 0.2, "screened hybrid": 0.45, "r²SCAN+rVV10": 0.12, "rev-vdW-DF2": 0.14, "r²SCAN+rVV10 with spin–orbit coupling": 0.08}, "notes_on_the_results": {"caution": ["The defect overlaps its images, so this value depends on the cell's size. In r²SCAN+rVV10 it moves by -0.21 eV from Γ to the zone's boundary. In r²SCAN+rVV10, rev-vdW-DF2 and r²SCAN+rVV10 with spin–orbit coupling a carrier spreads over the cell, unlike in HSE06."]}}], "agreement_of_the_methods": "HSE06, r²SCAN+rVV10 and rev-vdW-DF2 agree on the sign of the formation energy from the elements, and span 0.44 eV, or 63% of the largest. HSE06, screened hybrid, r²SCAN+rVV10 and rev-vdW-DF2 agree on its charge at mid-gap. From the vacuum, the 4 functionals' (+1/0) levels span 0.13 eV, or 9% of HSE06's gap. From the vacuum, the 4 functionals' (0/-1) levels span 0.27 eV, or 18% of HSE06's gap.", "states": [{"charge": 1, "method": "HSE06", "net_spin_μB": 0, "structure": "One Cl lies 0.36 Å inwards from a site of Te, with 3 W at 2.46 Å.", "Bader_charges_e": ["Cl -0.64"], "one_electron_levels_in_the_gap_eV": {"HSE06": [], "r²SCAN+rVV10 with spin–orbit coupling": []}, "charge_correction_eV": 0.66, "nearest_atoms": ["Cl 0.00 0.00 1.40", "W 0.00 -1.98 -0.06", "W -1.71 0.99 -0.06", "W 1.72 0.99 -0.06", "Te 0.00 0.00 -1.93", "Te -1.74 3.01 1.77", "Te 1.73 -3.01 1.76", "Te -1.73 -3.01 1.76", "Te 3.48 0.01 1.77", "Te 1.74 3.01 1.77", "Te -3.48 0.01 1.76"]}, {"charge": 0, "method": "HSE06", "net_spin_μB": 1, "structure": "One Cl lies 0.26 Å inwards and 0.12 Å sideways from a site of Te, with 3 W at 2.43 and 2.46 (×2) Å.", "largest_moments_μB": ["W 0.63", "W 0.15", "W 0.15", "W 0.08"], "Bader_charges_e": ["Cl -0.64"], "one_electron_levels_in_the_gap_eV": {"HSE06": ["0.71: up, filled, 72% on W, 25% on Te"], "r²SCAN+rVV10 with spin–orbit coupling": []}, "nearest_atoms": ["Cl 0.00 0.00 1.49", "W 0.00 -1.86 -0.07", "W -1.67 0.89 -0.07", "W 1.67 0.89 -0.07", "Te -1.75 2.92 1.75", "Te 1.75 2.92 1.75", "Te 3.45 -0.11 1.75", "Te -3.45 -0.11 1.75", "Te 1.69 -3.15 1.69", "Te -1.69 -3.15 1.69", "Te 0.00 -0.02 -2.01"], "next_states_found": [{"higher_by_eV": {"HSE06": 0.11}, "net_spin_μB": 1, "structure": "One Cl lies 0.38 Å inwards from a site of Te, with 3 W at 2.47 Å."}]}, {"charge": -1, "method": "HSE06", "net_spin_μB": 0, "structure": "One Cl lies 0.05 Å outwards from a site of Te, with 3 W at 2.51 Å. Of the host's atoms, these have drawn together: W–W from 3.52 to 2.91 Å (×3).", "Bader_charges_e": ["Cl -0.62"], "one_electron_levels_in_the_gap_eV": {"HSE06": ["0.61: filled, 63% on W, 32% on Te"], "r²SCAN+rVV10 with spin–orbit coupling": ["0.29 (×2): filled"]}, "charge_correction_eV": 0.66, "nearest_atoms": ["Cl 0.00 0.00 1.80", "W 1.46 0.84 -0.06", "W 0.00 -1.68 -0.06", "W -1.46 0.84 -0.06", "Te -1.75 2.96 1.71", "Te 1.76 2.96 1.71", "Te -3.44 0.04 1.71", "Te 3.44 0.04 1.71", "Te -1.68 -3.00 1.71", "Te 1.68 -3.00 1.71", "Te 0.00 0.00 -2.19"], "next_states_found": [{"higher_by_eV": {"HSE06": 0.21}, "net_spin_μB": 2, "structure": "One Cl lies 0.15 Å inwards and 0.09 Å sideways from a site of Te, with 3 W at 2.44 (×2) and 2.47 Å. Of the host's atoms, these have drawn together: W–W from 3.52 to 3.09 Å and W–W from 3.52 to 3.13 Å (×2)."}]}], "lowest_neutral_shapes_of_the_search": [{"method": "r²SCAN+rVV10, roughly, in the small cell", "above_the_lowest_eV": 0.0, "net_spin_μB": 1, "structure": "One Cl lies 0.11 Å inwards from a site of Te, with 3 W at 2.48 Å. Of the host's atoms, these have drawn together: W–W from 3.54 to 3.12 Å, W–W from 3.54 to 3.14 Å and W–W from 3.54 to 3.16 Å."}, {"method": "r²SCAN+rVV10, roughly, in the small cell", "above_the_lowest_eV": 0.02, "net_spin_μB": 1, "structure": "One Cl lies 0.38 Å inwards and 0.06 Å sideways from a site of Te, with 3 W at 2.49, 2.52 and 2.54 Å."}, {"method": "r²SCAN+rVV10, roughly, in the small cell", "above_the_lowest_eV": 0.14, "net_spin_μB": 1, "structure": "One Cl lies 0.17 Å inwards and 0.22 Å sideways from a site of Te, with 3 W at 2.50 (×2) and 3.00 Å."}, {"method": "r²SCAN+rVV10, roughly, in the small cell", "above_the_lowest_eV": 1.07, "net_spin_μB": 1, "structure": "One W lies 0.08 Å from the sheet's middle plane, in a hollow, with 2 W at 2.64 Å and 6 Te at 2.68 (×2), 2.70 (×2), 2.87 and 2.92 Å. One Cl lies 0.24 Å inwards and 0.26 Å sideways from a site of Te, with 2 W at 2.47 Å. A site of W is empty, and around it Te–Te is 3.58 (×2), 3.60 (×2), 3.72 and 3.92 Å, against 3.54 and 3.60 Å in the perfect sheet. Those two sites are 2.72 Å apart."}], "run_times": ["r²SCAN+rVV10 single point in our DFT code (36 atoms): 15 s on 4 vCPUs (AMD EPYC).", "r²SCAN+rVV10 rough relaxations of the search, up to eight in turn, in our DFT code, 15 runs (36 atoms): 57 to 3,442 s each on 4 vCPUs (AMD EPYC, Intel Xeon).", "relaxations with a learned potential, and not DFT (36 atoms): 7 s on one shared H100.", "relaxations with the learned potential PET-MAD, and not DFT (36 atoms): 110 s on 16 vCPUs (AMD EPYC).", "r²SCAN+rVV10 single point in our DFT code, 6 runs (108 atoms): 45 to 148 s each on 16 vCPUs (AMD EPYC, AMD EPYC 9R45, Intel Xeon).", "r²SCAN+rVV10 relaxation in our DFT code, 18 runs (108 atoms): 68 to 2,126 s each on 16 vCPUs (AMD EPYC, Intel Xeon).", "HSE06 single point in our DFT code (108 atoms): 13 s on one H100.", "HSE06 relaxation in our DFT code, 10 runs (108 atoms): 11 to 35 s each on one H200.", "HSE06 relaxation in our DFT code, 3 runs (108 atoms): 711 to 3,783 s each on 16 vCPUs (AMD EPYC, Intel Xeon).", "HSE06 search for a lower electronic state in our DFT code, 3 runs (108 atoms): 47 to 61 s each on one H200.", "r²SCAN+rVV10 search for a lower electronic state in our DFT code, 5 runs (108 atoms): 301 to 1,408 s each on 16 vCPUs (AMD EPYC, Intel Xeon).", "screened hybrid single point in our DFT code (108 atoms): 33 s on one H200.", "screened hybrid single point with a search for a lower electronic state in our DFT code, 3 runs (108 atoms): 47 to 127 s each on one H200.", "rev-vdW-DF2 single point in our DFT code (108 atoms): 26 s on 16 vCPUs (AMD EPYC).", "rev-vdW-DF2 relaxation with a search for a lower electronic state in our DFT code, 4 runs (108 atoms): 93 to 725 s each on 16 vCPUs (AMD EPYC, Intel Xeon).", "r²SCAN+rVV10 spin–orbit single point in our DFT code (108 atoms): 17 s on one H200.", "r²SCAN+rVV10 spin–orbit single point with a search for a lower electronic state in our DFT code, 3 runs (108 atoms): 21 to 179 s each on one H200.", "HSE06 search for a lower electronic state in our DFT code (108 atoms): 1,508 s on 32 vCPUs (Intel Xeon).", "screened hybrid single point with a search for a lower electronic state in our DFT code (108 atoms): 165 s on one H100.", "r²SCAN+rVV10 spin–orbit single point with a search for a lower electronic state in our DFT code (108 atoms): 65 s on one H100."]}